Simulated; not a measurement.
{"formula": "LiTlNiF6", "space_group": "P4_2nm", "property": "altermagnetism and spin splitting", "method": {"name": "r²SCAN+U (U = 2.4 eV on Ni)", "program": "dft", "known_error": "Its classing of a given order agreed with a second analysis for all 137 antiferromagnets in our tests, so it is as sure as the calculated order and structure."}, "notes": ["These values belong to the calculated collinear order, which may well not be the real one, and another order would have others.", "In the calculated order, spins are opposed in half of the Ni–Ni pairs at 4.81 Å and in half at 5.87 Å. The real crystal's pattern can be another.", "The values leave out spin–orbit coupling.", "The remaining notes are on the crystal's structure and ground state.", "In our tests on five chlorides and bromides, the gap in r²SCAN with a U was up to 1.5 eV too narrow. We have tested no fluoride, whose gap may be several eV too narrow.", "r²SCAN+U can choose the wrong magnetic order, or give one to a crystal that really has none."], "values": {"is_altermagnet": false, "largest_spin_moment_within_a_sphere_μB": 1.75, "best_other_order_less_best_altermagnet_meV_per_magnetic_atom": -0.9}, "structure": {"cell": {"a": 4.814, "c": 9.574}, "sites": [["Li", "2a", 0, 0, 0], ["Tl", "2a", 0, 0, 0.3331], ["Ni", "2a", 0, 0, 0.6673], ["F", "4c", 0.1826, 0.1826, 0.8319], ["F", "4c", 0.1991, 0.1991, 0.5119], ["F", "4c", 0.2053, 0.2053, 0.1594]], "relaxed_in": "r²SCAN+U (U = 2.4 eV on Ni)", "starting_structure": "a calculated one from the Alexandria database"}, "ground_state": {"method": "r²SCAN+U", "program": "dft", "energy_above_hull_meV_per_atom": 27, "magnetic_order": "antiferromagnetic"}, "notes_on_the_results": {"notes": ["It isn't an altermagnet, since a translation takes one spin's atoms to the other's, which makes the two spins' bands the same at every k-point. Of the orders that were searched, the best altermagnet lies 0.9 meV per Ni higher."]}}